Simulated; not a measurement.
{"material": "amorphous SiO₂/largely crystalline HfO₂ with an oxide layer of 50% Al and 50% Y", "family": "dipole layers between amorphous silica and largely crystalline hafnia", "design": {"dopant": "Y", "codopant": "Al", "share": 50}, "added_cations_1e14_per_cm2": {"Al": 3.63, "Y": 3.63}, "method": "Learned potentials made this structure. NEP89 quenched the two films, and PET-MAD relaxed them, and then, with every mass set to 25 u, melted the middle of the stack at 5000 K, held it at 3200 K for 4.5 ps, cooled it to 1400 K in 9 ps and then to 100 K, and relaxed it. r²SCAN at 500 eV (PAW, Γ point, dipole correction) then relaxed it for up to 12 steps, towards 0.12 eV/Å. Atoms tagged 0 stayed where the potentials put them, and those tagged 2 moved as one body. The undoped stacks' and crystalline oxides' values were calculated beforehand in the DFT code, with the same PAW files. A threshold shift is the vacuum step of a blank, which is the same stack with a layer of HfO₂, less this stack's.", "check_against_measurements": "This method missed its check: for six elements, differences between mean shifts were 0.32 V off, where 0.25 was allowed and predicting no change gives 0.44. That supports a large change's direction, and not its size. The other quantities are unchecked. Measured with Al alone, in other stacks: +40 mV for each 10¹⁴/cm² (Suarez-Segovia et al., IEEE Electron Device Letters), and +0.12 V for 0.56 nm of its oxide (Zheng et al., IEEE Transactions on Electron Devices, 2022). Measured with Y alone, in other stacks: −0.14 V for 0.1 nm of its oxide, and −0.22 V for 0.7 nm (Zheng et al., IEEE Transactions on Electron Devices, 2022).", "limits": "There is no silicon channel, gate metal or fixed charge, and the layer was put at the interface by hand. The potentials have no explicit long-range electrostatics. PET-MAD's energies favour large dipoles more than r²SCAN's do, so it probably exaggerates differences between layers. The slab's free faces can set its gap. The melt's height is fixed by an assumed volume for each oxide, which the added thickness mostly repeats.", "note": "This is one small glass. Its step scatters from glass to glass by 0.6 to 1.2 V, depending on the layer, so only the mean of many is a prediction. A state's shares are as the DFT code divides it among the atoms, and another division would give other shares.", "zero_of_the_shifts": "The blank only adds HfO₂ to HfO₂, which should shift nothing, yet its vacuum step lies 0.26 ± 0.05 V from that of the stack with no layer, for an unknown cause. So the zero of these shifts is unsure by about that much, and those from the blank were mostly more negative than the measured ones. This layer's mean shift is negative from the blank and positive from the stack with no layer, so the calculation doesn't show which way it moves a threshold.", "threshold_shift_of_all_cells_V": {"mean": -0.181, "standard_error": 0.07, "cells": 128, "mean_from_the_stack_with_no_layer": 0.084}, "r2SCAN": {"vacuum_step_hafnia_less_silica_eV": -0.041, "slab_gap_eV": 4.085, "highest_filled_state_shares": {"O": 0.96, "Si": 0.0, "Hf": 0.04, "Al": 0.0, "Y": 0.0}, "lowest_empty_state_shares": {"O": 0.6, "Si": 0.07, "Hf": 0.27, "Al": 0.02, "Y": 0.04}, "threshold_shift_V": -1.508, "largest_force_left_eV_per_angstrom": 0.066, "dopants": {"Al": {"effective_coordination_number": 4.11, "oxygen_bond_angstrom": 1.786, "share_of_its_oxygens_on_Si": 0.35, "share_of_its_oxygens_on_Hf": 0.76}, "Y": {"effective_coordination_number": 5.21, "oxygen_bond_angstrom": 2.268, "share_of_its_oxygens_on_Si": 0.33, "share_of_its_oxygens_on_Hf": 0.62}}, "Si_O_Si_bridges": 41, "oxygens_on_one_Si": 14, "O_O_bonds": 0}, "structure_from_the_learned_potentials": {"cell_angstrom": [10.5, 10.5, 29.0], "elements": "O O Si O O O O O O O Si O O O Si Si O O Si Si O O Si Si O O Si O Si Si O Si Si Si Si Si O Si Si O Si O Si O O O O O Si O O O O O O Si O O O O O O O Si O O Si O O O O O Hf O O Hf O O O O O Hf Hf Hf O Hf O O O O Hf O O O Hf O O Hf Hf O O O O O O O Hf O O O Hf Hf Hf O O O O O O O O Hf O O O Hf Hf Hf O Hf O Hf O O Hf O O O O Hf Hf Hf O O Al O O Y O Y Al O Y O O O Al Y O Al O O O O", "tags": "01011101001011010000100101111100011100000000010100001111011111011111100021121221221111222221221111221121121221112112212122112112122221121122122111111111111111111111", "positions_angstrom": [[8.918, 8.432, 8.381], [3.454, 0.848, 12.315], [9.775, 1.052, 7.147], [6.881, 9.306, 9.755], [9.295, 9.065, 10.872], [5.56, 0.595, 11.077], [4.837, 8.443, 7.979], [3.231, 5.701, 14.595], [6.283, 1.078, 8.595], [0.777, 1.049, 6.56], [8.114, 6.325, 11.983], [5.702, 6.305, 5.551], [1.162, 9.651, 13.462], [4.611, 6.488, 9.919], [7.134, 6.383, 6.423], [3.703, 0.678, 16.995], [3.78, 4.45, 5.296], [2.109, 9.531, 5.435], [1.842, 8.138, 6.277], [5.511, 2.351, 7.949], [8.42, 7.4, 13.154], [2.535, 3.349, 7.25], [4.111, 5.93, 5.946], [8.931, 3.993, 10.532], [6.579, 3.515, 7.726], [4.579, 8.91, 12.081], [0.293, 1.694, 9.966], [4.652, 7.13, 16.765], [1.15, 8.249, 14.164], [8.24, 8.414, 9.83], [4.159, 5.885, 7.57], [8.142, 3.76, 7.449], [2.794, 3.078, 8.819], [9.2, 0.049, 11.51], [3.805, 5.23, 10.629], [2.128, 5.59, 13.33], [8.94, 2.442, 6.848], [2.239, 0.499, 6.133], [9.228, 8.556, 6.79], [8.087, 7.658, 6.021], [5.133, 6.892, 8.414], [8.111, 5.044, 6.424], [3.501, 2.99, 5.985], [4.367, 2.756, 9.018], [4.866, 2.257, 6.475], [10.238, 3.068, 10.607], [2.849, 6.98, 5.628], [7.53, 3.422, 11.106], [3.508, 9.333, 8.308], [3.264, 0.193, 7.414], [6.653, 6.576, 7.965], [2.259, 8.384, 7.846], [7.719, 7.083, 10.586], [2.949, 5.621, 11.95], [4.95, 4.213, 11.154], [4.14, 10.213, 11.311], [0.204, 7.961, 6.333], [2.716, 4.472, 9.679], [8.131, 0.901, 10.576], [6.808, 5.491, 12.494], [5.351, 8.077, 14.613], [8.489, 3.877, 14.439], [8.663, 4.085, 8.96], [6.725, 0.403, 9.973], [3.48, 9.871, 9.847], [9.271, 5.299, 11.451], [6.311, 4.024, 11.989], [1.794, 1.976, 9.444], [1.201, 4.342, 13.762], [9.102, 10.183, 6.538], [2.8, 1.732, 5.202], [9.939, 0.973, 8.767], [10.334, 7.971, 23.371], [8.392, 5.148, 20.142], [8.527, 0.132, 20.032], [6.833, 2.723, 23.373], [6.857, 5.036, 18.077], [1.586, 4.016, 23.745], [3.334, 1.248, 21.984], [4.911, 7.879, 19.696], [10.332, 9.222, 21.787], [3.334, 2.721, 23.371], [3.441, 9.459, 19.703], [10.125, 9.364, 19.666], [0.276, 10.442, 17.921], [10.405, 3.774, 15.232], [8.584, 1.577, 23.798], [3.334, 6.498, 21.986], [6.835, 6.498, 21.985], [8.582, 9.266, 23.745], [8.584, 5.385, 22.272], [9.706, 2.293, 18.411], [10.335, 6.5, 21.982], [1.583, 1.575, 23.796], [6.218, 8.708, 16.431], [10.231, 1.863, 14.695], [5.199, 10.408, 20.168], [7.468, 4.576, 16.06], [3.334, 7.972, 23.372], [5.083, 1.575, 23.797], [1.523, 10.081, 20.228], [0.003, 7.882, 18.191], [10.333, 1.249, 21.985], [4.252, 2.253, 17.045], [2.383, 8.166, 15.282], [5.084, 6.825, 23.797], [1.21, 8.925, 16.99], [6.833, 9.221, 21.789], [10.333, 3.972, 21.791], [5.894, 0.549, 14.039], [6.81, 9.08, 19.666], [3.741, 3.863, 15.798], [6.835, 7.97, 23.372], [2.18, 2.977, 19.258], [6.039, 2.897, 13.098], [5.08, 4.016, 23.746], [8.58, 4.018, 23.747], [7.711, 9.205, 15.188], [6.834, 1.248, 21.985], [3.211, 0.708, 18.557], [8.586, 6.825, 23.798], [5.084, 0.135, 22.272], [8.582, 8.058, 19.908], [7.568, 2.381, 16.506], [3.333, 3.972, 21.787], [4.09, 3.171, 19.059], [7.844, 1.542, 18.304], [1.582, 0.136, 22.27], [2.271, 0.454, 16.18], [5.083, 5.386, 22.273], [5.083, 9.266, 23.746], [8.582, 0.137, 22.272], [6.833, 3.97, 21.789], [1.529, 3.18, 16.426], [5.212, 6.295, 18.453], [1.582, 9.266, 23.743], [5.161, 4.863, 20.053], [6.429, 2.619, 19.257], [3.334, 9.22, 21.788], [10.334, 2.722, 23.373], [1.064, 1.933, 17.987], [1.583, 5.386, 22.273], [1.582, 6.825, 23.797], [7.108, 10.174, 17.908], [3.931, 7.269, 15.188], [3.899, 4.683, 17.796], [4.763, 10.06, 16.639], [7.859, 1.676, 14.38], [1.2, 6.92, 13.271], [8.788, 6.376, 18.382], [8.68, 7.764, 14.883], [3.544, 2.449, 14.367], [6.459, 9.186, 13.137], [10.397, 8.138, 15.255], [8.53, 0.058, 12.951], [6.817, 7.641, 18.111], [4.767, 1.674, 13.329], [1.682, 1.132, 13.973], [2.666, 8.496, 18.141], [6.909, 4.221, 19.91], [5.556, 4.399, 15.501], [0.182, 0.726, 11.287], [9.5, 4.762, 16.748], [7.836, 6.623, 15.903]]}, "structure_after_r2SCAN": {"cell_angstrom": [10.5, 10.5, 29.0], "elements": "O O Si O O O O O O O Si O O O Si Si O O Si Si O O Si Si O O Si O Si Si O Si Si Si Si Si O Si Si O Si O Si O O O O O Si O O O O O O Si O O O O O O O Si O O Si O O O O O Hf O O Hf O O O O O Hf Hf Hf O Hf O O O O Hf O O O Hf O O Hf Hf O O O O O O O Hf O O O Hf Hf Hf O O O O O O O O Hf O O O Hf Hf Hf O Hf O Hf O O Hf O O O O Hf Hf Hf O O Al O O Y O Y Al O Y O O O Al Y O Al O O O O", "tags": "01011101001011010000100101111100011100000000010100001111011111011111100021121221221111222221221111221121121221112112212122112112122221121122122111111111111111111111", "positions_angstrom": [[8.918, 8.432, 8.381], [3.451, 0.734, 12.334], [9.775, 1.052, 7.147], [6.881, 9.27, 9.734], [9.302, 8.996, 10.856], [5.537, 0.556, 11.037], [4.837, 8.443, 7.979], [3.19, 5.557, 14.616], [6.283, 1.078, 8.595], [0.777, 1.049, 6.56], [8.094, 6.254, 11.956], [5.702, 6.305, 5.551], [1.103, 9.538, 13.471], [4.606, 6.48, 9.914], [7.134, 6.383, 6.423], [3.706, 0.494, 17.029], [3.78, 4.45, 5.296], [2.109, 9.531, 5.435], [1.842, 8.138, 6.277], [5.511, 2.351, 7.949], [8.408, 7.309, 13.134], [2.535, 3.349, 7.25], [4.111, 5.93, 5.946], [8.928, 3.937, 10.529], [6.579, 3.515, 7.726], [4.627, 8.825, 12.017], [0.306, 1.653, 9.974], [4.651, 6.916, 16.742], [1.133, 8.121, 14.144], [8.23, 8.369, 9.824], [4.159, 5.885, 7.57], [8.142, 3.76, 7.449], [2.794, 3.078, 8.819], [9.208, -0.027, 11.505], [3.827, 5.2, 10.618], [2.126, 5.468, 13.324], [8.94, 2.442, 6.848], [2.239, 0.499, 6.133], [9.228, 8.556, 6.79], [8.087, 7.658, 6.021], [5.133, 6.892, 8.414], [8.111, 5.044, 6.424], [3.501, 2.99, 5.985], [4.367, 2.756, 9.018], [4.866, 2.257, 6.475], [10.238, 3.021, 10.609], [2.849, 6.98, 5.628], [7.538, 3.34, 11.094], [3.508, 9.333, 8.308], [3.264, 0.193, 7.414], [6.653, 6.576, 7.965], [2.259, 8.384, 7.846], [7.703, 7.033, 10.567], [3.005, 5.51, 11.978], [4.991, 4.177, 11.067], [4.15, 10.146, 11.303], [0.204, 7.961, 6.333], [2.713, 4.476, 9.665], [8.133, 0.832, 10.581], [6.805, 5.405, 12.468], [5.315, 7.941, 14.594], [8.46, 3.687, 14.426], [8.663, 4.085, 8.96], [6.722, 0.369, 9.964], [3.454, 9.835, 9.847], [9.264, 5.246, 11.438], [6.303, 3.938, 11.962], [1.802, 1.966, 9.446], [1.157, 4.242, 13.72], [9.102, 10.183, 6.538], [2.8, 1.732, 5.202], [9.939, 0.973, 8.767], [10.339, 7.629, 23.348], [8.389, 4.846, 20.115], [8.522, -0.147, 19.996], [6.839, 2.381, 23.351], [6.846, 4.797, 18.058], [1.592, 3.675, 23.722], [3.339, 0.906, 21.961], [4.903, 7.61, 19.676], [10.337, 8.881, 21.765], [3.339, 2.38, 23.348], [3.45, 9.198, 19.684], [10.129, 9.096, 19.654], [0.276, 10.199, 17.921], [10.388, 3.63, 15.209], [8.589, 1.236, 23.775], [3.339, 6.157, 21.963], [6.84, 6.156, 21.962], [8.587, 8.924, 23.723], [8.589, 5.044, 22.25], [9.687, 2.042, 18.342], [10.34, 6.159, 21.959], [1.588, 1.234, 23.773], [6.216, 8.501, 16.44], [10.224, 1.7, 14.722], [5.215, 10.124, 20.14], [7.438, 4.38, 16.058], [3.339, 7.63, 23.35], [5.088, 1.234, 23.774], [1.533, 9.778, 20.202], [0.017, 7.629, 18.182], [10.338, 0.907, 21.962], [4.22, 2.076, 17.055], [2.377, 8.042, 15.244], [5.09, 6.484, 23.775], [1.192, 8.691, 16.989], [6.838, 8.88, 21.766], [10.338, 3.631, 21.768], [5.902, 0.441, 14.002], [6.82, 8.809, 19.651], [3.709, 3.714, 15.836], [6.84, 7.629, 23.35], [2.113, 2.771, 19.206], [5.981, 2.818, 13.053], [5.085, 3.675, 23.723], [8.585, 3.676, 23.725], [7.696, 9.029, 15.186], [6.839, 0.907, 21.963], [3.245, 0.513, 18.599], [8.591, 6.484, 23.775], [5.089, -0.206, 22.25], [8.587, 7.785, 19.894], [7.542, 2.18, 16.502], [3.339, 3.63, 21.765], [4.027, 2.934, 19.085], [7.823, 1.289, 18.279], [1.588, -0.206, 22.247], [2.251, 0.31, 16.238], [5.089, 5.044, 22.25], [5.088, 8.924, 23.723], [8.587, -0.205, 22.25], [6.838, 3.629, 21.767], [1.509, 3.016, 16.378], [5.198, 6.05, 18.43], [1.587, 8.925, 23.721], [5.163, 4.597, 20.04], [6.428, 2.357, 19.226], [3.339, 8.879, 21.765], [10.339, 2.38, 23.351], [1.044, 1.708, 17.923], [1.588, 5.045, 22.25], [1.588, 6.484, 23.775], [7.103, 9.923, 17.876], [3.913, 7.122, 15.188], [3.85, 4.475, 17.823], [4.75, 9.874, 16.632], [7.87, 1.514, 14.39], [1.234, 6.82, 13.217], [8.797, 6.122, 18.394], [8.66, 7.588, 14.876], [3.534, 2.3, 14.396], [6.454, 9.056, 13.151], [10.385, 7.934, 15.228], [8.54, -0.064, 12.942], [6.812, 7.394, 18.097], [4.758, 1.574, 13.341], [1.691, 0.99, 14.046], [2.681, 8.282, 18.093], [6.897, 3.946, 19.892], [5.521, 4.234, 15.511], [0.184, 0.659, 11.269], [9.488, 4.573, 16.724], [7.81, 6.431, 15.867]]}, "run_times": ["melt and quench of 2 cells with the learned potential PET-MAD, 64 runs (164 atoms): 1,967 to 5,320 s each on 4 vCPUs (AMD EPYC, Intel Xeon).", "r²SCAN relaxation, 128 runs (164 atoms): 101 to 835 s each on 16 vCPUs (AMD EPYC, Intel Xeon).", "HSE06 single point, 4 runs (164 atoms): 487 to 615 s each on 16 vCPUs (AMD EPYC)."]}